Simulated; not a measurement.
{"series": "Core levels of the products of the adsorption of water and the alcohols, ROH, on bare monoclinic HfO₂(-111)", "what_changes": "the group R", "about": "These values are gathered from the members' own records, and the series may have further members that aren't given here. A pair of members is compared in the methods that have both. The methods disagree on it if two put it in opposite orders, each by more than any stated margin, and it's otherwise too close to tell if one is within that margin. Signs are counted likewise. A percentage is null where the mean size is within the margin. Agreement between methods doesn't show that they're right.", "quantities": [{"quantity": "O 1s binding energy from the clean face's vacuum level, in eV", "methods_and_checks": ["Plane-wave PAW DFT in VASP 6.6.1, as the difference of total energies with and without a core hole, corrected on a surface for the hole's periodic images. Each functional takes the same structure, which r²SCAN+rVV10 in our DFT code relaxed, mostly from a learned potential's proposal. Each element's binding energies are tied to one measured line, so the functionals' agreement on their size shows little, and it's their changes between members that test them. The runs have a frozen core, and on our test molecules r²SCAN's 2p shifts of Al, Si, P and S were on average 6 to 7% larger than all-electron PySCF's, by up to 0.6 eV, and some metals' were off by as large a share or more. A small shift whose initial- and final-state parts nearly cancel can be off by a larger one. A member with unlike atoms of an element gives the sort that its note names. Unless the quantity names an element, that atom can be of another element from one member to the next, as the one that binds comes first. Outside metals each face has its own zero, its vacuum level, so a change of binding energy between faces includes that of their potentials, and spectra wouldn't show it as it stands. Members can differ in their site and coverage, and their own records have the known errors."], "members": [{"member": "H2O", "note": "1s of O in OH, bonded to H, and to Hf of the surface; its sort is unchecked against measurements", "r²SCAN": 536.11, "HSE06": 536.07, "PBEsol": 536.19}, {"member": "tBuOH", "note": "1s of O in C4H9O, bonded to C, and to Hf of the surface; its sort is unchecked against measurements", "r²SCAN": 535.59, "HSE06": 535.53, "PBEsol": 535.75}], "agreement": {"margin": 0.1, "all methods": {"on_each_member's_sign": {"agree": 2, "disagree": 0}, "on_each_pair's_order": {"agree": 1, "disagree": 0}}, "HSE06 against r²SCAN": {"on_each_member's_sign": {"agree": 2, "disagree": 0}, "on_each_pair's_order": {"agree": 1, "disagree": 0}, "mean_difference": -0.05, "mean_absolute_difference_as_percent_of_the_mean_size": 0.0, "mean_absolute_difference_in_changes_between_members_as_percent_of_their_mean_size": 3.8}, "PBEsol against r²SCAN": {"on_each_member's_sign": {"agree": 2, "disagree": 0}, "on_each_pair's_order": {"agree": 1, "disagree": 0}, "mean_difference": 0.12, "mean_absolute_difference_as_percent_of_the_mean_size": 0.0, "mean_absolute_difference_in_changes_between_members_as_percent_of_their_mean_size": 15.4}}}, {"quantity": "shift of the named atom's line from the free molecule's, in eV", "methods_and_checks": ["Plane-wave PAW DFT in VASP 6.6.1, as the difference of total energies with and without a core hole, corrected on a surface for the hole's periodic images. Each functional takes the same structure, which r²SCAN+rVV10 in our DFT code relaxed, mostly from a learned potential's proposal. Each element's binding energies are tied to one measured line, so the functionals' agreement on their size shows little, and it's their changes between members that test them. The runs have a frozen core, and on our test molecules r²SCAN's 2p shifts of Al, Si, P and S were on average 6 to 7% larger than all-electron PySCF's, by up to 0.6 eV, and some metals' were off by as large a share or more. A small shift whose initial- and final-state parts nearly cancel can be off by a larger one. A member with unlike atoms of an element gives the sort that its note names. Unless the quantity names an element, that atom can be of another element from one member to the next, as the one that binds comes first. Outside metals each face has its own zero, its vacuum level, so a change of binding energy between faces includes that of their potentials, and spectra wouldn't show it as it stands. Members can differ in their site and coverage, and their own records have the known errors."], "members": [{"member": "H2O", "note": "1s of O in OH, bonded to H, and to Hf of the surface; counted from free H2O's O bonded to 2 H; its sort is unchecked against measurements", "r²SCAN": -3.79, "HSE06": -3.83, "PBEsol": -3.71}, {"member": "tBuOH", "note": "1s of O in C4H9O, bonded to C, and to Hf of the surface; counted from free tBuOH's O bonded to H and C; its sort is unchecked against measurements", "r²SCAN": -2.68, "HSE06": -2.74, "PBEsol": -2.59}], "agreement": {"margin": 0.1, "all methods": {"on_each_member's_sign": {"agree": 2, "disagree": 0}, "on_each_pair's_order": {"agree": 1, "disagree": 0}}, "HSE06 against r²SCAN": {"on_each_member's_sign": {"agree": 2, "disagree": 0}, "on_each_pair's_order": {"agree": 1, "disagree": 0}, "mean_difference": -0.05, "mean_absolute_difference_as_percent_of_the_mean_size": 1.5, "mean_absolute_difference_in_changes_between_members_as_percent_of_their_mean_size": 1.8}, "PBEsol against r²SCAN": {"on_each_member's_sign": {"agree": 2, "disagree": 0}, "on_each_pair's_order": {"agree": 1, "disagree": 0}, "mean_difference": 0.085, "mean_absolute_difference_as_percent_of_the_mean_size": 2.6, "mean_absolute_difference_in_changes_between_members_as_percent_of_their_mean_size": 0.9}}}, {"quantity": "shift from the substrate's own line, of a surface atom that the species has changed, in eV", "methods_and_checks": ["Plane-wave PAW DFT in VASP 6.6.1, as the difference of total energies with and without a core hole, corrected on a surface for the hole's periodic images. Each functional takes the same structure, which r²SCAN+rVV10 in our DFT code relaxed, mostly from a learned potential's proposal. Each element's binding energies are tied to one measured line, so the functionals' agreement on their size shows little, and it's their changes between members that test them. The runs have a frozen core, and on our test molecules r²SCAN's 2p shifts of Al, Si, P and S were on average 6 to 7% larger than all-electron PySCF's, by up to 0.6 eV, and some metals' were off by as large a share or more. A small shift whose initial- and final-state parts nearly cancel can be off by a larger one. A member with unlike atoms of an element gives the sort that its note names. Unless the quantity names an element, that atom can be of another element from one member to the next, as the one that binds comes first. Outside metals each face has its own zero, its vacuum level, so a change of binding energy between faces includes that of their potentials, and spectra wouldn't show it as it stands. Members can differ in their site and coverage, and their own records have the known errors."], "members": [{"member": "H2O", "note": "4f7/2 of surface Hf bonded to 6 O, and to O of the species; its sort is unchecked against measurements", "r²SCAN": -0.17, "HSE06": -0.17, "PBEsol": -0.16}, {"member": "tBuOH", "note": "4f7/2 of surface Hf bonded to 6 O, and to O of the species; its sort is unchecked against measurements", "r²SCAN": -0.38, "HSE06": -0.38, "PBEsol": -0.37}], "agreement": {"margin": 0.1, "all methods": {"on_each_member's_sign": {"agree": 2, "disagree": 0}, "on_each_pair's_order": {"agree": 1, "disagree": 0}}, "HSE06 against r²SCAN": {"on_each_member's_sign": {"agree": 2, "disagree": 0}, "on_each_pair's_order": {"agree": 1, "disagree": 0}, "mean_difference": 0.0, "mean_absolute_difference_as_percent_of_the_mean_size": 0.0, "mean_absolute_difference_in_changes_between_members_as_percent_of_their_mean_size": 0.0}, "PBEsol against r²SCAN": {"on_each_member's_sign": {"agree": 2, "disagree": 0}, "on_each_pair's_order": {"agree": 1, "disagree": 0}, "mean_difference": 0.01, "mean_absolute_difference_as_percent_of_the_mean_size": 3.6, "mean_absolute_difference_in_changes_between_members_as_percent_of_their_mean_size": 0.0}}}]}